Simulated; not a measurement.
{"material": "amorphous SiO₂/largely crystalline HfO₂ with an oxide layer of 75% Sn and 25% La", "family": "dipole layers between amorphous silica and largely crystalline hafnia", "design": {"dopant": "Sn", "codopant": "La", "share": 25}, "added_cations_1e14_per_cm2": {"La": 1.81, "Sn": 5.44}, "method": "Learned potentials made this structure. NEP89 quenched the two films, and PET-MAD relaxed them, and then, with every mass set to 25 u, melted the middle of the stack at 5000 K, held it at 3200 K for 4.5 ps, cooled it to 1400 K in 9 ps and then to 100 K, and relaxed it. r²SCAN at 500 eV (PAW, Γ point, dipole correction) then relaxed it for up to 12 steps, towards 0.12 eV/Å. Atoms tagged 0 stayed where the potentials put them, and those tagged 2 moved as one body. The undoped stacks' and crystalline oxides' values were calculated beforehand in the DFT code, with the same PAW files. A threshold shift is the vacuum step of a blank, which is the same stack with a layer of HfO₂, less this stack's.", "check_against_measurements": "This method missed its check: for six elements, differences between mean shifts were 0.32 V off, where 0.25 was allowed and predicting no change gives 0.44. That supports a large change's direction, and not its size. The other quantities are unchecked. No measured shift was compared for Sn.", "limits": "There is no silicon channel, gate metal or fixed charge, and the layer was put at the interface by hand. The potentials have no explicit long-range electrostatics. PET-MAD's energies favour large dipoles more than r²SCAN's do, so it probably exaggerates differences between layers. The slab's free faces can set its gap. The melt's height is fixed by an assumed volume for each oxide, which the added thickness mostly repeats.", "note": "This is one small glass. Its step scatters from glass to glass by 0.6 to 1.2 V, depending on the layer, so only the mean of many is a prediction. A state's shares are as the DFT code divides it among the atoms, and another division would give other shares.", "zero_of_the_shifts": "The blank only adds HfO₂ to HfO₂, which should shift nothing, yet its vacuum step lies 0.26 ± 0.05 V from that of the stack with no layer, for an unknown cause. So the zero of these shifts is unsure by about that much, and those from the blank were mostly more negative than the measured ones. This layer's mean shift is negative from the blank and positive from the stack with no layer, so the calculation doesn't show which way it moves a threshold.", "threshold_shift_of_all_cells_V": {"mean": -0.218, "standard_error": 0.074, "cells": 124, "mean_from_the_stack_with_no_layer": 0.048}, "r2SCAN": {"vacuum_step_hafnia_less_silica_eV": -1.652, "slab_gap_eV": 2.87, "highest_filled_state_shares": {"O": 0.95, "Si": 0.0, "Hf": 0.04, "Sn": 0.0, "La": 0.0}, "lowest_empty_state_shares": {"O": 0.56, "Si": 0.02, "Hf": 0.04, "Sn": 0.36, "La": 0.01}, "threshold_shift_V": 0.482, "largest_force_left_eV_per_angstrom": 0.067, "dopants": {"La": {"effective_coordination_number": 4.91, "oxygen_bond_angstrom": 2.39, "share_of_its_oxygens_on_Si": 0.08, "share_of_its_oxygens_on_Hf": 0.83}, "Sn": {"effective_coordination_number": 4.64, "oxygen_bond_angstrom": 2.009, "share_of_its_oxygens_on_Si": 0.35, "share_of_its_oxygens_on_Hf": 0.57}}, "Si_O_Si_bridges": 43, "oxygens_on_one_Si": 10, "O_O_bonds": 0}, "structure_from_the_learned_potentials": {"cell_angstrom": [10.5, 10.5, 29.0], "elements": "O O O O O Si Si O O O O O O O Si O O Si O O O Si Si Si Si O O Si O O O Si O Si O O O O O O O Si O O O Si O Si O O Si Si O O Si O Si O O Si Si O O O Si O Si O O Si O Si Hf Hf Hf Hf Hf O O O O Hf O O Hf O Hf Hf Hf O O O O Hf O Hf O O O O O O O O O O O O O O O Hf Hf O Hf O Hf O O O Hf O Hf O O O O Hf O Hf O Hf Hf Hf O O O O O O O O O Hf Sn O O Sn La O O O O O O La O O O O Sn O O Sn O Sn Sn", "tags": "11101111001111100001111010001011000001101101100001000001001011000110000121212121212221212211122211122221221121121221221211112211111121221221221111111111111111111111111", "positions_angstrom": [[2.989, 8.828, 12.519], [2.15, 7.751, 10.298], [2.102, 4.649, 9.867], [6.349, 4.383, 5.548], [6.706, 8.871, 9.19], [2.076, 7.608, 11.924], [3.147, 4.955, 11.064], [4.538, 5.29, 10.332], [3.03, 7.819, 5.9], [0.044, 4.913, 8.279], [0.062, 0.517, 9.349], [5.684, 2.298, 12.125], [6.717, 2.783, 9.613], [3.381, 1.004, 12.216], [0.063, 7.544, 14.199], [4.617, 9.996, 6.069], [5.6, 1.878, 5.554], [1.66, 4.864, 8.335], [2.139, 3.711, 7.303], [0.614, 7.69, 12.62], [5.77, 7.374, 11.237], [4.197, 2.298, 11.541], [2.451, 8.941, 9.215], [7.954, 4.515, 5.812], [6.014, 5.941, 10.506], [3.749, 8.804, 8.249], [10.024, 2.492, 7.234], [2.183, 3.877, 5.682], [4.207, 2.199, 9.914], [4.959, 3.397, 7.628], [8.1, 0.651, 10.248], [8.059, 2.252, 10.341], [3.728, 3.622, 5.252], [8.817, 10.15, 5.949], [9.662, 0.844, 5.217], [1.021, 2.878, 5.086], [1.15, 9.013, 8.247], [5.061, 9.84, 11.004], [6.558, 6.313, 9.014], [2.187, 6.271, 7.74], [0.859, 2.47, 11.847], [4.109, 9.982, 12.308], [5.723, 0.973, 8.027], [9.422, 8.793, 9.932], [2.56, 10.278, 10.138], [6.803, 7.678, 8.099], [1.872, 5.429, 5.273], [10.202, 9.527, 8.731], [5.679, 7.827, 6.93], [5.116, 9.989, 13.556], [5.149, 3.364, 6.0], [10.038, 2.383, 5.606], [9.385, 9.998, 7.45], [8.171, 4.303, 7.428], [5.798, 0.552, 6.445], [9.899, 8.846, 14.845], [9.48, 3.697, 8.176], [8.848, 3.365, 5.066], [1.484, 7.924, 18.848], [4.233, 8.568, 6.735], [6.295, 8.824, 10.778], [9.236, 3.09, 9.63], [7.244, 10.468, 6.065], [8.555, 5.945, 5.296], [9.135, 7.288, 6.015], [3.382, 3.626, 11.974], [5.388, 2.35, 8.801], [8.223, 7.359, 7.374], [0.26, 7.228, 6.193], [1.817, 6.752, 6.228], [8.934, 8.699, 5.214], [8.838, 9.905, 11.022], [0.978, 1.386, 23.498], [5.181, 4.704, 19.847], [3.573, 3.136, 22.413], [10.328, 8.624, 19.734], [8.821, 6.636, 22.389], [6.799, 7.665, 19.564], [2.456, 4.885, 22.117], [5.946, 10.262, 19.094], [7.701, 4.887, 22.105], [2.522, 3.295, 18.281], [4.943, 3.14, 23.886], [7.386, 10.13, 23.923], [6.238, 1.385, 23.509], [7.587, 6.782, 16.559], [3.574, 6.638, 22.41], [5.039, 4.227, 15.906], [8.819, 10.136, 22.388], [2.13, 3.134, 23.934], [10.014, 10.43, 12.013], [6.202, 2.803, 19.423], [6.744, 0.146, 16.024], [6.238, 4.886, 23.506], [10.188, 3.136, 23.864], [0.982, 4.884, 23.499], [8.533, 3.554, 14.217], [6.998, 5.136, 19.23], [1.801, 5.234, 17.139], [4.983, 1.392, 21.927], [4.983, 8.386, 21.926], [7.387, 6.636, 23.92], [2.128, 6.636, 23.926], [1.313, 1.84, 17.199], [7.702, 8.386, 22.102], [10.23, 1.39, 21.908], [7.005, 3.989, 16.678], [9.212, 8.456, 18.114], [10.231, 8.39, 21.91], [3.207, 3.283, 16.138], [3.701, 1.586, 18.262], [6.239, 8.384, 23.504], [8.093, 6.741, 18.47], [7.386, 3.137, 23.922], [0.982, 8.387, 23.497], [4.083, 6.544, 20.182], [3.571, 10.139, 22.409], [4.942, 10.139, 23.881], [8.855, 1.626, 18.082], [2.127, 10.137, 23.93], [7.839, 3.366, 18.393], [9.485, 6.634, 20.147], [4.927, 1.27, 19.784], [1.442, 7.15, 15.0], [10.189, 6.637, 23.864], [4.942, 6.638, 23.886], [8.321, 2.599, 11.94], [5.117, 8.548, 19.724], [9.035, 10.161, 20.347], [10.45, 4.73, 19.801], [1.104, 3.72, 14.427], [8.128, 5.338, 15.379], [8.819, 3.137, 22.39], [10.021, 1.354, 19.693], [2.455, 1.388, 22.114], [10.23, 4.884, 21.912], [8.985, 3.212, 20.26], [2.457, 8.39, 22.116], [4.981, 4.891, 21.926], [3.76, 3.204, 20.25], [10.186, 10.142, 23.863], [7.702, 1.386, 22.111], [4.043, 8.081, 18.022], [1.841, 1.932, 15.379], [10.026, 2.637, 13.293], [6.926, 4.99, 11.432], [3.987, 5.602, 15.01], [2.815, 6.502, 18.445], [2.595, 10.03, 17.854], [2.648, 6.085, 12.135], [9.565, 6.247, 14.351], [1.864, 5.108, 19.53], [3.673, 10.099, 20.293], [0.052, 1.281, 14.64], [7.587, 9.156, 11.716], [8.836, 10.111, 16.348], [0.772, 10.393, 19.16], [5.447, 2.641, 14.709], [0.911, 2.868, 19.504], [6.442, 5.095, 14.347], [2.073, 5.308, 15.171], [9.314, 4.872, 18.086], [4.277, 4.778, 18.011], [1.064, 0.744, 10.988], [3.25, 0.463, 15.549], [6.836, 3.678, 12.952], [5.186, 0.704, 15.067]]}, "structure_after_r2SCAN": {"cell_angstrom": [10.5, 10.5, 29.0], "elements": "O O O O O Si Si O O O O O O O Si O O Si O O O Si Si Si Si O O Si O O O Si O Si O O O O O O O Si O O O Si O Si O O Si Si O O Si O Si O O Si Si O O O Si O Si O O Si O Si Hf Hf Hf Hf Hf O O O O Hf O O Hf O Hf Hf Hf O O O O Hf O Hf O O O O O O O O O O O O O O O Hf Hf O Hf O Hf O O O Hf O Hf O O O O Hf O Hf O Hf Hf Hf O O O O O O O O O Hf Sn O O Sn La O O O O O O La O O O O Sn O O Sn O Sn Sn", "tags": "11101111001111100001111010001011000001101101100001000001001011000110000121212121212221212211122211122221221121121221221211112211111121221221221111111111111111111111111", "positions_angstrom": [[3.094, 8.812, 12.5], [2.257, 7.726, 10.252], [2.093, 4.636, 9.872], [6.349, 4.383, 5.548], [6.733, 8.876, 9.186], [2.143, 7.649, 11.868], [3.138, 4.973, 11.059], [4.502, 5.365, 10.319], [3.03, 7.819, 5.9], [0.044, 4.913, 8.279], [0.062, 0.534, 9.329], [5.7, 2.281, 12.131], [6.716, 2.795, 9.615], [3.394, 1.021, 12.187], [0.127, 7.768, 14.031], [4.617, 9.996, 6.069], [5.6, 1.878, 5.554], [1.66, 4.864, 8.335], [2.139, 3.711, 7.303], [0.656, 7.87, 12.454], [5.807, 7.394, 11.24], [4.223, 2.309, 11.52], [2.458, 8.952, 9.203], [7.954, 4.515, 5.812], [5.998, 5.965, 10.49], [3.749, 8.804, 8.249], [10.024, 2.492, 7.234], [2.183, 3.877, 5.682], [4.209, 2.216, 9.898], [4.959, 3.397, 7.628], [8.097, 0.681, 10.255], [8.057, 2.28, 10.355], [3.728, 3.622, 5.252], [8.817, 10.15, 5.949], [9.662, 0.844, 5.217], [1.021, 2.878, 5.086], [1.15, 9.013, 8.247], [5.091, 9.867, 10.975], [6.544, 6.319, 9.001], [2.187, 6.271, 7.74], [0.896, 2.53, 11.8], [4.153, 10.012, 12.286], [5.723, 0.973, 8.027], [9.433, 8.817, 9.947], [2.537, 10.27, 10.155], [6.803, 7.678, 8.099], [1.872, 5.429, 5.273], [10.202, 9.527, 8.731], [5.679, 7.827, 6.93], [5.155, 10.066, 13.536], [5.149, 3.364, 6.0], [10.038, 2.383, 5.606], [9.385, 9.998, 7.45], [8.171, 4.303, 7.428], [5.798, 0.552, 6.445], [9.988, 9.078, 14.67], [9.48, 3.697, 8.176], [8.848, 3.365, 5.066], [1.761, 8.266, 18.669], [4.233, 8.568, 6.735], [6.323, 8.842, 10.774], [9.242, 3.102, 9.638], [7.244, 10.468, 6.065], [8.555, 5.945, 5.296], [9.135, 7.288, 6.015], [3.435, 3.654, 11.972], [5.398, 2.354, 8.794], [8.223, 7.359, 7.374], [0.26, 7.228, 6.193], [1.817, 6.752, 6.228], [8.934, 8.699, 5.214], [8.847, 9.941, 11.025], [1.293, 1.724, 23.32], [5.463, 5.042, 19.678], [3.888, 3.474, 22.236], [10.592, 8.958, 19.546], [9.136, 6.974, 22.212], [7.083, 8.005, 19.377], [2.771, 5.223, 21.94], [6.205, 10.599, 18.895], [8.016, 5.225, 21.928], [2.775, 3.628, 18.142], [5.258, 3.478, 23.709], [7.701, 10.468, 23.746], [6.553, 1.722, 23.332], [7.735, 7.067, 16.408], [3.889, 6.976, 22.233], [5.187, 4.595, 15.775], [9.134, 10.474, 22.211], [2.445, 3.472, 23.757], [10.021, 10.489, 12.002], [6.487, 3.148, 19.276], [6.946, 0.521, 15.762], [6.553, 5.224, 23.329], [10.503, 3.474, 23.687], [1.297, 5.222, 23.322], [8.625, 3.785, 14.14], [7.276, 5.472, 19.076], [2.037, 5.548, 16.997], [5.298, 1.73, 21.75], [5.298, 8.724, 21.749], [7.702, 6.974, 23.743], [2.444, 6.974, 23.749], [1.546, 2.177, 17.088], [8.017, 8.723, 21.925], [10.545, 1.727, 21.731], [7.171, 4.304, 16.539], [9.482, 8.772, 17.92], [10.546, 8.728, 21.732], [3.388, 3.607, 15.93], [4.004, 1.951, 18.071], [6.554, 8.722, 23.327], [8.364, 7.066, 18.278], [7.701, 3.475, 23.745], [1.297, 8.725, 23.32], [4.364, 6.88, 20.008], [3.886, 10.477, 22.232], [5.257, 10.477, 23.704], [9.116, 1.964, 17.901], [2.442, 10.475, 23.753], [8.103, 3.707, 18.215], [9.761, 6.973, 19.974], [5.219, 1.616, 19.606], [1.503, 7.38, 14.831], [10.504, 6.975, 23.687], [5.257, 6.976, 23.709], [8.332, 2.636, 11.956], [5.407, 8.88, 19.554], [9.327, 10.503, 20.167], [10.718, 5.073, 19.634], [1.208, 3.988, 14.295], [8.199, 5.638, 15.184], [9.134, 3.475, 22.212], [10.297, 1.693, 19.501], [2.77, 1.726, 21.937], [10.545, 5.222, 21.734], [9.266, 3.547, 20.076], [2.772, 8.728, 21.939], [5.296, 5.229, 21.749], [4.044, 3.54, 20.076], [10.501, 10.48, 23.686], [8.017, 1.724, 21.934], [4.317, 8.405, 17.86], [1.994, 2.241, 15.26], [10.106, 2.858, 13.246], [6.895, 4.976, 11.384], [4.114, 5.97, 14.904], [3.077, 6.835, 18.278], [2.897, 10.371, 17.722], [2.611, 6.091, 12.145], [9.636, 6.479, 14.133], [2.141, 5.454, 19.383], [3.965, 10.445, 20.111], [0.165, 1.537, 14.616], [7.602, 9.188, 11.723], [9.037, 10.455, 16.163], [1.026, 10.719, 18.95], [5.654, 2.942, 14.581], [1.191, 3.213, 19.372], [6.517, 5.352, 14.19], [2.212, 5.581, 15.013], [9.574, 5.202, 17.918], [4.534, 5.114, 17.834], [1.052, 0.781, 10.967], [3.428, 0.808, 15.399], [6.844, 3.738, 12.946], [5.345, 0.978, 14.844]]}, "run_times": ["melt and quench of 2 cells with the learned potential PET-MAD, 64 runs (167 atoms): 2,199 to 6,487 s each on 4 vCPUs (AMD EPYC, Intel Xeon).", "r²SCAN relaxation, 127 runs (167 atoms): 126 to 1,233 s each on 16 vCPUs (AMD EPYC, Intel Xeon).", "HSE06 single point, 4 runs (167 atoms): 661 to 1,401 s each on 16 vCPUs (AMD EPYC, Intel Xeon)."]}